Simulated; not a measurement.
{"formula": "La2YC6", "space_group": "C2/m", "property": "plasma frequency and Fermi velocity", "method": {"name": "r²SCAN", "program": "The DFT code and BoltzTraP2 26.3.1", "known_error": "In our tests on 28 metals, its plasma frequencies missed the measured ones by 13% in the median and were mostly too high, most of all in the magnets Fe and FeSn, at 1.7 and 2.6 times the measured."}, "notes": ["BoltzTraP2 interpolated the bands from 8258 irreducible k-points. The sums over the Fermi surface are at 300 K, without spin–orbit coupling. The plasma frequency is Drude's, unscreened. All electrons are taken to have one mean free path λ, which isn't calculated. Correlations that make electrons heavier are left out."], "structure": {"cell": {"a": 7.567, "b": 3.84, "c": 10.025, "beta": 98.3}, "sites": [["La", "4i", 0.334, 0, 0.3272], ["Y", "2a", 0, 0, 0], ["C", "4i", 0.0654, 0, 0.4651], ["C", "4i", 0.2638, 0, 0.8818], ["C", "4i", 0.4009, 0, 0.8191]], "relaxed_in": "r²SCAN", "starting_structure": "a calculated one from the Materials Project"}, "values": {"plasma_frequency_eV": 5.58, "rms_fermi_velocity_1e5_m_per_s": 7.85, "resistivity_times_mean_free_path_1e-16_ohm_m2": 13.2, "lowest_plasma_frequency_eV": 5.13, "highest_plasma_frequency_eV": 6.37, "resistivity_times_mean_free_path_along_best_axis_1e-16_ohm_m2": 10.4, "resistivity_times_mean_free_path_along_worst_axis_1e-16_ohm_m2": 15.6}, "ground_state": {"method": "r²SCAN", "program": "dft", "energy_above_hull_meV_per_atom": 28, "magnetic_order": "none"}, "notes_on_the_results": {"notes": ["The plasma frequency is 6.37 eV at 17° from [10−1], 5.15 along [101] and 5.13 along b, with a root mean square of 5.58. On their own k-mesh, these sums have 0.31 states per eV and atom at the Fermi level.", "The resistivity times λ is 10.4 × 10⁻¹⁶ Ω m² at 14° from [10−1], 14.9 at 2° from [101] and 15.6 along b, with a harmonic mean of 13.2."]}, "run_times": {"this_property": ["r²SCAN single point with band energies, 13 runs (9 atoms, 320 k-points): from 10 s (bands at 148 k-points) to 25 s (bands at 2,065 k-points) on 16 vCPUs (AMD EPYC), summing to 3.6 min.", "BoltzTraP2, band interpolation and Boltzmann transport, 4 runs (9 atoms, 4 bands): from 10 s (148 irreducible k-points) to 58 s (2,984 irreducible k-points) on 4 vCPUs (AMD EPYC), summing to 93 s.", "BoltzTraP2, band interpolation and Boltzmann transport (9 atoms, 4 bands, 8,258 irreducible k-points): 5.2 min on 32 vCPUs (Intel Xeon).", "Together these used 3.9 vCPU-hours."]}}